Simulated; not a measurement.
{"formula": "Cd2SbBr", "space_group": "I-42d", "property": "Mössbauer parameters", "of": {"nucleus": "121Sb"}, "method": {"name": "r²SCAN+rVV10", "program": "dft", "known_error": "In our tests its isomer shifts missed 16 measured ones by 0.5 mm/s on average, and its quadrupole couplings missed 83 measured ones of various elements, three of them Sb's, by 10% in the median."}, "notes": ["The parameters are for atoms at rest. Velocities are for the γ ray of 37.13 keV. The coupling is eQVzz, for the ground level's tabulated quadrupole moment Q of −543 mb (Stone, IAEA, INDC(NDS)-0833, 2021).", "The isomer shift is against InSb, from the density at the nucleus by a straight line that is fitted to the measured shifts of 16 sites. In our tests that line put InSb itself at +0.47 mm/s, and not at zero. How well it ranks similar crystals hasn't been tested.", "Spin–orbit coupling is left out, which can move the gradients at and beside Sb. In our tests it moved some heavy elements' by next to nothing, and Bi's in Bi₂Se₃ by over half.", "The remaining notes are on the crystal's structure and ground state.", "Without spin–orbit coupling, a narrow gap in r²SCAN+rVV10 of a compound of Sb, Te, Hg or Tl can be too wide as well as too narrow."], "values": {"sites": {"Sb": {"isomer_shift_mm_per_s": 1.03, "quadrupole_coupling_mm_per_s": 0.07, "Vzz_1e21_V_per_m2": -0.17, "asymmetry": 0, "Vzz_axis": "along c"}}}, "structure": {"cell": {"a": 6.318, "c": 13.671}, "sites": [["Cd", "8d", 0.2238, 0.25, 0.125], ["Sb", "4a", 0, 0, 0], ["Br", "4b", 0, 0, 0.5]], "relaxed_in": "r²SCAN+rVV10", "starting_structure": "a calculated one from the Alexandria database"}, "ground_state": {"method": "r²SCAN+rVV10", "program": "dft", "energy_above_hull_meV_per_atom": 77, "magnetic_order": "none"}, "notes_on_the_results": {"notes": ["By Löwdin's projections, Sb's valence shell holds 1.80 s and 4.51 p electrons, of which the p orbital along the axis of Vzz holds 1.50 electrons, and the two across it 1.50 each on average. These counts move charge from anions to cations, so they compare only between sites with like neighbours, and to about 0.03 electron. In our tests an imbalance of under 0.2 electron followed the gradient poorly. In a few test crystals an s electron was worth about −19 mm/s of shift, and a p electron +1."]}, "run_times": {"this_property": ["r²SCAN+rVV10 single point with electric field gradients (8 atoms, 147 k-points): 19 s on 4 vCPUs (AMD EPYC).", "r²SCAN+rVV10 single point (8 atoms, 147 k-points): 59 s on 4 vCPUs (Intel Xeon).", "Together these used 5.2 vCPU-minutes."]}}